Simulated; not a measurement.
{"formula": "SrTe", "space_group": "Fm-3m", "property": "orbital make-up of the electronic states", "method": {"name": "r²SCAN+rVV10, with Löwdin's projections of the states", "program": "our DFT code", "known_error": "In our tests on 61 crystals, our DFT code and VASP agreed within 0.05 eV on a centre and 1 point on a share nine times in ten, but another choice of orbitals often changes a share by 10 to 60% of itself, and typically moves a centre by 0.1 eV, or by 0.3 for an early metal's d and 0.7 for a metal's p."}, "notes": ["Our DFT code projects the states on free atoms' orbitals, made orthogonal by Löwdin's method, and our own script averages over energy, so counts and shares are approximate.", "A shell's centre is the mean energy of the middle 80% of its filled states, over all its element's atoms, and its marks are the means around their 10% and 90% points. Its count includes its share of the bonds, so a formally empty shell has one too.", "Energies are from the valence-band top, and states are counted down to −17 eV. A shell may have gaps between its marks, so its centre is a mean and needn't be a level. Weight in a distant band can pull a mark far out, and the centre too.", "The shares of the highest filled and the lowest empty state are means over any states that are degenerate with them. Those within 0.3 eV can differ, since a flatter band nearby can outweigh that state.", "The rest of the states lies in shells that aren't named, such as most elements' outer s, or in no orbital, as between the atoms. Most metals' empty p shells aren't projected on, so their neighbours' counts and shares take in part of that weight.", "The empty d shell of Sr is projected on for the shares, and not for the counts.", "The d shell of Sr is wide enough to take in part of the neighbours' states, so its weight in the filled states can be too high.", "These states are calculated without spin–orbit coupling, which would split Te 5p.", "The remaining notes are on the crystal's structure and ground state.", "The gap in r²SCAN+rVV10 is typically 20 to 30% too narrow, by our tests.", "With spin–orbit coupling a gap in r²SCAN+rVV10 is usually too narrow, so it needn't be nearer the real one than the gap without."], "structure": {"cell": {"a": 6.666}, "sites": [["Sr", "4a", 0, 0, 0], ["Te", "4b", 0.5, 0.5, 0.5]], "relaxed_in": "r²SCAN+rVV10", "starting_structure": "a calculated one from the Materials Project"}, "values": {"filled_shells": {"Te 5s": {"electrons_per_atom": 1.8, "centre_eV": -9.72, "lower_mark_eV": -9.9, "upper_mark_eV": -9.6}, "Te 5p": {"electrons_per_atom": 5.4, "centre_eV": -1.3, "lower_mark_eV": -2.2, "upper_mark_eV": -0.7}}, "shares_within_0.3_eV_of_the_valence_band_top_percent": {"Te 5p": 93, "Sr 4d": 6, "the rest": 1}, "shares_within_0.3_eV_of_the_conduction_band_bottom_percent": {"Sr 4d": 94, "Te 5p": 2, "the rest": 3}, "shares_of_the_highest_filled_state_percent": {"Te 5p": 99, "the rest": 1}, "shares_of_the_lowest_empty_state_percent": {"Sr 4d": 97, "the rest": 3}}, "ground_state": {"method": "r²SCAN+rVV10", "program": "our DFT code", "energy_above_hull_meV_per_atom": 0, "magnetic_order": "none"}, "run_times": {"this_property": ["Our DFT code, r²SCAN+rVV10 single point with density of states, 2 runs (2 atoms, 7×7×7 k-mesh, 15×15×15 k-mesh for the density of states): 4 to 11 s each on 4 vCPUs.", "Of these, the runs added for the analysis of the shells used 16 vCPU-seconds.", "Of these, the runs added for the analysis of the band edges used 44 vCPU-seconds."]}}